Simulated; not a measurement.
{"defect": "interstitial Ba", "place": "2.2 Å into the amorphous SiO₂ from interface 1, the Si face, (0001), of 4H-SiC under SiO₂", "stack": "SiO₂ on the polar faces of 4H-SiC", "series": ["an interstitial at one place by the interface (at atom O253) in a stack of SiO₂ on the polar faces of 4H-SiC, by its element"], "model": "The clean cell has 282 atoms and is 11.1 × 11.1 Å in the plane. It repeats 15 Å of 4H-SiC and 11 Å of amorphous SiO₂, with no vacuum. In the plane the 4H-SiC has r²SCAN's lattice constant (a = 3.078 Å). The film is one small, fully bonded network of about 2.2 g/cm³, which stands in for the glass. Interface 1 has 11 Si–O bonds to the film, with one C adatom on three Si. Interface 2 has eight C–Si and three C–O bonds to the film. The cell is one of 48 networks that were annealed by switching bonds under a model of springs, with eight H atoms on chosen sorts of site. The learned potential PET-MAD relaxed the lowest, and r²SCAN chose among eight for a low energy, a clean gap, a small field in the channel and a usual density. The cell was aged until 47 anneals and pushes with PET-MAD proposed nothing that r²SCAN put 0.01 eV lower. r²SCAN then relaxed its atoms and its period. A real interface has many local structures, and this is only one.", "method": "Plane-wave PAW DFT in our DFT code, with waves that fade out about a cutoff of 510 eV and end at 561, the one k-point (¼, ¼, ¼) and 0.01 eV of Gaussian smearing. The meta-GGA r²SCAN and the screened hybrid HSE06 each relaxed all the atoms, at a fixed lattice. The learned potential PET-MAD, which knows no charge, relaxed 70 starts near this site and proposed 24 forms. Rough neutral single points, and then the relaxed states' orbitals, suggested which charges could be stable with the Fermi level between about -1.6 and 4.7 eV on HSE06's scale below. No charge past ±4 was tried, nor past ±2 in a cell that differs from the clean one only by an O atom or an added H. r²SCAN relaxed the likeliest forms, and some that were built by rule, with the charge +4, +3, +2, +1, 0 or −1. In each charge that it held, it also relaxed any new form among the lowest two that another learned potential found from those forms and 32 or more distortions. That search had two rounds, whose starts and forms are counted together, repeats included. The second had more and other distortions, and handed up to twice as many forms to r²SCAN. HSE06 relaxed the lowest of them and further starts, with the charge +4, +3, +2, +1, 0 or −1. Each charge's lowest state was then solved again, in every functional, with a free spin and a search for lower electronic states. A charge counts only if it stays at the defect. Its periodic images are removed by this study's own solution of Komsa and Pasquarello's model, with a Gaussian charge and a fitted dipole between layers of calculated permittivity, lined up at the far atoms. As a check, HSE06 relaxed each state again in a cell of twice the area, without that search. A layer's band edges are calculated apart, in the same functional on a k-mesh, and lined up by the potential at its inner atoms. They are the bulk material's, and lack a thin layer's confinement, though a monolayer's are those of the lone sheet. A crystal's have r²SCAN's shift from spin–orbit coupling, which nothing else has, and a glass's lie in the tails of its bands. No energy has vibrations or temperature.", "known_errors": "Against 10 measured levels of dangling bonds at Si and SiC under SiO₂, HSE06 was 0.58 eV off on average (28% of the gap). That failed our check, as it did no better between like cases than predicting no change. On Si its +1/0 levels were on average 0.31 eV too low (28%), and its 0/−1 levels 0.13 eV too high (12%). On SiC those of a C adatom over a second-layer C, which may not be the measured centre, were 2.01 eV too high (62%). On the hollow site, which was tried afterwards, its +1/0 level was 0.43 eV too low (13%), and its 0/−1 level 0.92 eV too high (28%). Against 46 measured levels of main-group defects in bulk crystals, placed in the middle of such stacks' channels, HSE06 gave a value for 43, and was 0.13 eV off on average (7% of the gap). That missed our marks, but beat predicting no change between like cases. Against 24 measured levels of transition metals placed likewise, HSE06 was 0.18 eV off on average (13% of the gap). That passed our check. Against 9 measured levels in insulators, which are less surely assigned, HSE06 gave a value for 7, and was 0.54 eV off on average (8% of the insulator's calculated gap), mostly too low. That missed our marks, but beat predicting no change between like cases. Against 36 measured valence offsets at insulators, HSE06 was 0.73 eV off on average (36% of their size), mostly too low. That missed our marks, but beat predicting no change between like cases. HSE06's isotropic hyperfine couplings were a median of 22% from 9 measured ones. That missed our marks, but beat predicting no change between like cases. This stack's HSE06 barrier for holes from 4H-SiC into amorphous SiO₂, at its (0001) face, is 0.64 eV (23%) under the median of 4 laboratories' measurements, which span 1.1 eV. This stack's HSE06 barrier for electrons from the valence edge of 4H-SiC into amorphous SiO₂, at its (0001) face, is 0.72 eV (12%) under one laboratory's measurement. A 4×4 k-mesh moved r²SCAN's formation energies of seven defects by up to 0.03 eV (about 1%) in a stack on Si that is 12 Å wide, and a Si vacancy's by 0.18 eV (about 5%) in one of 11 Å. The search for forms had one round unless the method says two, and it can miss a lower one, above all in a glass. After one round, a harder search put some charge over 0.1 eV lower in r²SCAN in 18 of 70 random defects, by 0.55 eV on average (19% of those formation energies) and up to 1.3. After two, a third round did so in 8 of 50 others, by 0.47 eV on average (23% of those formation energies) and up to 1.0. A state with fewer than two unpaired electrons had our DFT code's light search for lower electronic states, and its standard one lowered none of 180 such states. In 139 defects, VASP's r²SCAN levels on the same structures differed by 0.02 eV on average (0.8% of the first layer's HSE06 gap).", "notes": ["The defect may have further levels in its own layer's wider gap, since a charge whose orbital lies in the bands of 4H-SiC can't be kept on it here.", "At a level outside the gap of 4H-SiC, one of the two charges would in time give its carrier to those bands. It stays at the defect here, since this thin cell's gap is wider or its own atoms hold it."], "conventions": "Edges, levels and orbitals count from each functional's own valence edge of 4H-SiC, where that layer comes nearest to the defect. A formation energy has the Fermi level there, and exchanges atoms with bcc Ba. A solid element has its r²SCAN structure, a dense k-mesh, and no spin unless it's Cr, Mn, Fe, Co or Ni. A hybrid's energy for a metal is a doubtful zero, as the program often warned there of an unstable state, and its search lowered Co and Ni by 0.1 to 0.3 eV an atom. Atoms keep their numbers in the clean stack. The near atoms' places count from the defect's centre, with z across the layers. Each is at its periodic image nearest that, so a bond may cross the cell's edge. An IAO charge is an atom's charge in our DFT code's intrinsic atomic orbitals. A distortion includes any shift of whole layers against each other, which so small a cell can exaggerate.", "band_edges_eV": {"HSE06": {"4H-SiC": {"valence": 0.0, "conduction": 3.13}, "amorphous SiO₂": {"valence": -2.27, "conduction": 5.21}}, "HISS": {"4H-SiC": {"valence": 0.0, "conduction": 3.67}, "amorphous SiO₂": {"valence": -2.63, "conduction": 5.91}}, "TASK": {"4H-SiC": {"valence": 0.0, "conduction": 2.96}, "amorphous SiO₂": {"valence": -2.1, "conduction": 6.4}}, "r²SCAN": {"4H-SiC": {"valence": 0.0, "conduction": 2.6}, "amorphous SiO₂": {"valence": -1.84, "conduction": 4.52}}, "G₀W₀ from HSE06, in the bulk crystal, on HSE06's scale, with no like correction to the defect's levels": {"known_error": "G₀W₀'s edges aren't shown to be better than the hybrids'. It has no vertex terms or vibrations, its gap of Si is 1.41 eV, or 26% over the 1.12 measured at room temperature, and a start from r²SCAN made seven crystals' gaps 6 to 15% narrower.", "4H-SiC": {"valence": -0.68, "conduction": 3.01}}}, "lowest held charges as the Fermi level rises through the gap of 4H-SiC": {"HSE06": ["+2", "+1", "0"], "HISS": ["+2", "+1", "0"], "TASK": ["+2", "+1", "0"], "r²SCAN": ["+2", "+1", "0"]}, "charge_transition_levels": [{"charges": "+3/+2", "eV": {"HSE06": -1.62, "HISS": -1.28, "TASK": -2.33, "r²SCAN": -1.87}, "against 4H-SiC": {"under the valence edge": ["HSE06", "HISS", "TASK", "r²SCAN"]}, "in_HSE06": {"both_charges_can_be_the_lowest": true, "mass_weighted_distortion_angstrom_root_u": 25.7, "note": "The two charges differ in their bonds, so the distortion and any relaxation energy include that rebonding, which may have a barrier.", "from the edges of 4H-SiC, eV": {"over_valence": -1.62, "under_conduction": 4.75}, "from the edges of amorphous SiO₂, eV": {"over_valence": 0.65, "under_conduction": 6.83}, "at the fixed atoms of charge +3": {"vertical_level_eV": 0.63, "relaxation_energy_eV": 2.25}, "eV in a cell of twice the area": -1.76}}, {"charges": "+2/+1", "eV": {"HSE06": 1.99, "HISS": 2.28, "TASK": 1.83, "r²SCAN": 1.49}, "against 4H-SiC": {"in the gap": ["HSE06", "HISS", "TASK", "r²SCAN"]}, "in_HSE06": {"both_charges_can_be_the_lowest": true, "mass_weighted_distortion_angstrom_root_u": 12.9, "note": "The two charges differ in their bonds, so the distortion and any relaxation energy include that rebonding, which may have a barrier.", "from the edges of 4H-SiC, eV": {"over_valence": 1.99, "under_conduction": 1.15}, "from the edges of amorphous SiO₂, eV": {"over_valence": 4.25, "under_conduction": 3.22}, "at the fixed atoms of charge +2": {"vertical_level_eV": 3.13, "relaxation_energy_eV": 1.14}, "at the fixed atoms of charge +1": {"vertical_level_eV": 0.75, "relaxation_energy_eV": 1.24}, "eV in a cell of twice the area": 1.93}}, {"charges": "+1/0", "eV": {"HSE06": 2.38, "HISS": 2.77, "TASK": 2.17, "r²SCAN": 2.04}, "against 4H-SiC": {"in the gap": ["HSE06", "HISS", "TASK", "r²SCAN"]}, "in_HSE06": {"both_charges_can_be_the_lowest": true, "mass_weighted_distortion_angstrom_root_u": 2.3, "from the edges of 4H-SiC, eV": {"over_valence": 2.38, "under_conduction": 0.76}, "from the edges of amorphous SiO₂, eV": {"over_valence": 4.65, "under_conduction": 2.83}, "at the fixed atoms of charge +1": {"vertical_level_eV": 3.0, "relaxation_energy_eV": 0.62}, "at the fixed atoms of charge 0": {"vertical_level_eV": 1.75, "relaxation_energy_eV": 0.63}, "eV in a cell of twice the area": 2.37}}], "U = E(q+1) + E(q−1) − 2E(q), in eV, by q": {"+2": {"HSE06": 3.61, "HISS": 3.56, "TASK": 4.16, "r²SCAN": 3.36}, "+1": {"HSE06": 0.39, "HISS": 0.48, "TASK": 0.34, "r²SCAN": 0.55}}, "charge_states": [{"charge": "+3", "formation_energy_eV": {"HSE06": -3.99, "HISS": -5.14, "r²SCAN": -3.22}, "in_HSE06": {"net_spin_moment_mu_B": 1, "atoms": [{"atom": "Ba283", "bonds_angstrom": {"O247": 2.53, "O224": 2.633, "O277": 2.674, "C181": 2.692, "O244": 2.75, "Si176": 3.451}, "iao_charge": 1.91}, {"atom": "C181", "bonds_angstrom": {"H182": 1.093, "Si175": 1.949, "Si178": 1.954, "Ba283": 2.692}, "bond_angles_degrees": [85.2, 89.0, 95.6, 118.8, 132.1, 132.2], "iao_charge": -0.82, "iao_charge_in_the_clean_stack": -0.78}, {"atom": "Si176", "bonds_angstrom": {"C160": 1.776, "C158": 1.785, "C163": 1.792, "Ba283": 3.451}, "bond_angles_degrees": [86.5, 86.8, 111.9, 118.0, 118.6, 121.0], "iao_charge": 1.08, "iao_charge_in_the_clean_stack": 0.99}], "new_bonds_angstrom": {"Si176–Ba283": 3.45, "C181–Ba283": 2.69, "O224–Ba283": 2.63, "O244–Ba283": 2.75, "O247–Ba283": 2.53, "O277–Ba283": 2.67}, "broken_bonds_angstrom": {"Si176–C181": 3.48}, "largest_move_of_a_host_atom_angstrom": {"within 5 Å": 1.68, "beyond": 0.22}, "hirshfeld_spins": {"C181": 0.61, "Ba283": 0.1}, "hyperfine_couplings_MHz": [{"atom": "Ba283", "isotope": "Ba-137", "isotropic": 212.7, "principal_values": [186.6, 187.3, 264.3]}, {"atom": "C181", "isotope": "C-13", "isotropic": 79.4, "principal_values": [10.1, 13.4, 214.7]}, {"atom": "H182", "isotope": "H-1", "isotropic": -31.1, "principal_values": [-63.7, -34.1, 4.4]}, {"atom": "Si175", "isotope": "Si-29", "isotropic": 35.3, "principal_values": [31.0, 34.5, 40.3]}], "localised_orbitals": [{"eV": 0.32, "spin": "down", "filling": 0.0, "share_on_the_near_atoms": 0.71, "largest_shares": {"C181": 0.48, "Ba283": 0.08}}, {"eV": 1.02, "spin": "up", "filling": 0.0, "share_on_the_near_atoms": 0.52, "largest_shares": {"Si176": 0.35, "Ba283": 0.09, "C163": 0.07, "C160": 0.07}}, {"eV": 1.06, "spin": "down", "filling": 0.0, "share_on_the_near_atoms": 0.55, "largest_shares": {"Si176": 0.34, "Ba283": 0.1, "C163": 0.07, "C160": 0.06}}], "included_correction_for_periodic_images_eV": 1.29, "near_atoms_angstrom": {"Ba283": [-1.58, 0.62, -0.27], "H182": [-0.17, -1.79, -0.65], "C181": [-0.55, -1.46, -1.63], "O244": [-1.55, -1.17, 1.82], "O281": [2.42, -0.44, 1.43], "O247": [-1.31, 1.42, 2.12], "Si178": [0.26, -0.38, -3.04], "O226": [2.89, -0.56, -1.25], "O277": [-0.6, 2.83, -1.41], "Si211": [3.32, 0.07, 0.19], "O190": [-0.14, -3.17, 1.05], "Si203": [-1.61, 0.03, 2.96], "H183": [2.28, 2.09, -1.53], "Si200": [-1.59, -2.83, 1.64], "O264": [3.45, 1.68, 0.21], "H191": [-0.06, -3.83, 0.36], "O224": [-3.95, 0.26, 0.83], "C160": [-1.4, -0.69, -3.81], "Si175": [-1.65, -2.34, -2.97], "Si176": [-2.66, 0.53, -3.54], "C163": [-2.21, 2.26, -3.63], "C158": [-4.37, 0.02, -3.67]}}, "change of HSE06's formation energy in a cell of twice the area, eV": 0.12}, {"charge": "+2", "formation_energy_eV": {"HSE06": -5.61, "HISS": -6.42, "r²SCAN": -5.09}, "in_HSE06": {"net_spin_moment_mu_B": 0, "atoms": [{"atom": "Ba283", "bonds_angstrom": {"O247": 2.589, "O277": 2.595, "H183": 2.644, "H182": 2.746, "O281": 2.826, "O264": 3.006, "O226": 3.182}, "iao_charge": 1.89}], "new_bonds_angstrom": {"H182–Ba283": 2.75, "H183–Ba283": 2.64, "O226–Ba283": 3.18, "O247–Ba283": 2.59, "O264–Ba283": 3.01, "O277–Ba283": 2.59, "O281–Ba283": 2.83}, "largest_move_of_a_host_atom_angstrom": {"within 5 Å": 0.21, "beyond": 0.11}, "included_correction_for_periodic_images_eV": 0.75, "near_atoms_angstrom": {"Ba283": [0.49, 1.0, 0.09], "H182": [-1.5, -0.74, -0.65], "C181": [-1.4, -0.69, -1.74], "O244": [-1.4, -1.23, 1.72], "O247": [-1.22, 1.39, 1.99], "O281": [2.52, -0.44, 1.43], "Si178": [0.1, -0.31, -3.09], "Si203": [-1.53, -0.02, 2.8], "O277": [-0.58, 2.84, -1.4], "O226": [2.95, -0.56, -1.19], "H191": [0.22, -3.36, 0.16], "H183": [2.26, 2.09, -1.55], "Si211": [3.51, 0.03, 0.22], "O190": [-0.09, -3.41, 1.07], "Si200": [-1.51, -2.88, 1.56], "O264": [3.42, 1.65, 0.24], "Si176": [-2.48, 0.36, -3.1]}}, "change of HSE06's formation energy in a cell of twice the area, eV": -0.02, "higher_forms_without_the_electronic_search": {"r²SCAN": [{"eV_higher": 1.52, "net_spin_moment_mu_B": 0, "new_bonds_angstrom": {"Si176–Ba283": 3.37, "C181–Ba283": 2.64, "O222–Ba283": 3.21, "O224–Ba283": 2.62, "O229–Ba283": 3.22, "O244–Ba283": 2.82, "O247–Ba283": 2.57, "O277–Ba283": 2.67}, "broken_bonds_angstrom": {"Si176–C181": 3.28}}, {"eV_higher": 3.36, "net_spin_moment_mu_B": 0, "new_bonds_angstrom": {"O232–Ba283": 2.58, "O235–Ba283": 2.92, "O236–Ba283": 2.79, "O238–Ba283": 2.42, "O239–Ba283": 3.16, "O241–Ba283": 2.64, "O250–Ba283": 2.78, "O253–Ba283": 2.65, "O267–Ba283": 2.64}}, {"eV_higher": 5.72, "net_spin_moment_mu_B": 0, "new_bonds_angstrom": {"Si174–Ba283": 2.87, "Si217–O241": 1.74, "O222–Ba283": 3.05, "O235–Ba283": 2.58, "O238–Ba283": 3.13, "O241–Ba283": 2.45, "O250–Ba283": 2.66, "O253–Ba283": 2.78, "O257–Ba283": 3.01}, "broken_bonds_angstrom": {"Si174–O241": 4.7}}]}}, {"charge": "+1", "formation_energy_eV": {"HSE06": -3.62, "HISS": -4.14, "r²SCAN": -3.59}, "in_HSE06": {"net_spin_moment_mu_B": 1, "atoms": [{"atom": "Ba283", "bonds_angstrom": {"O247": 2.749, "C181": 2.785, "O281": 2.811, "O244": 2.846, "O190": 2.923, "O277": 3.079, "Si178": 3.18}, "iao_charge": 1.85}, {"atom": "Si178", "bonds_angstrom": {"C160": 1.83, "C152": 1.889, "C153": 1.892, "Ba283": 3.18}, "bond_angles_degrees": [101.6, 109.6, 109.7, 110.4, 110.7, 114.6], "iao_charge": 0.58, "iao_charge_in_the_clean_stack": 1.0}, {"atom": "C181", "bonds_angstrom": {"H182": 1.087, "Si175": 1.906, "Si176": 1.914, "Ba283": 2.785}, "bond_angles_degrees": [81.6, 86.1, 115.4, 124.1, 126.3, 128.4], "iao_charge": -1.09, "iao_charge_in_the_clean_stack": -0.78}], "new_bonds_angstrom": {"Si178–Ba283": 3.18, "C181–Ba283": 2.79, "O190–Ba283": 2.92, "O244–Ba283": 2.85, "O247–Ba283": 2.75, "O277–Ba283": 3.08, "O281–Ba283": 2.81}, "broken_bonds_angstrom": {"Si178–C181": 2.78}, "largest_move_of_a_host_atom_angstrom": {"within 5 Å": 1.14, "beyond": 0.27}, "hirshfeld_spins": {"Si178": 0.38, "C181": 0.16, "Ba283": 0.15, "C153": 0.06}, "hyperfine_couplings_MHz": [{"atom": "Si178", "isotope": "Si-29", "isotropic": -439.9, "principal_values": [-542.8, -389.5, -387.4]}, {"atom": "C181", "isotope": "C-13", "isotropic": 76.0, "principal_values": [57.7, 58.5, 111.7]}, {"atom": "Ba283", "isotope": "Ba-137", "isotropic": 34.9, "principal_values": [17.6, 24.7, 62.3]}, {"atom": "C153", "isotope": "C-13", "isotropic": 36.8, "principal_values": [30.8, 31.1, 48.5]}], "localised_orbitals": [{"eV": -0.13, "spin": "down", "filling": 1.0, "share_on_the_near_atoms": 0.62, "largest_shares": {"C181": 0.41, "Si178": 0.09, "C160": 0.07, "Ba283": 0.06}}, {"eV": 0.98, "spin": "up", "filling": 1.0, "share_on_the_near_atoms": 0.69, "largest_shares": {"Si178": 0.32, "C181": 0.19, "Ba283": 0.1, "C153": 0.07}}, {"eV": 2.82, "spin": "down", "filling": 0.0, "share_on_the_near_atoms": 0.65, "largest_shares": {"Si178": 0.34, "C181": 0.12, "Ba283": 0.11, "C153": 0.05}}], "included_correction_for_periodic_images_eV": 0.25, "near_atoms_angstrom": {"Ba283": [0.07, 0.1, 0.05], "C181": [-1.97, -0.86, -1.59], "H182": [-2.45, -1.02, -0.62], "O244": [-1.64, -1.19, 1.92], "O247": [-1.3, 1.4, 2.05], "O190": [-0.14, -2.72, 0.78], "O281": [2.47, -0.42, 1.41], "Si178": [0.27, -0.25, -3.11], "O277": [-0.55, 2.76, -1.37], "O226": [2.97, -0.58, -1.21], "H191": [0.16, -3.29, 0.06], "Si203": [-1.68, 0.07, 2.94], "H183": [2.24, 2.04, -1.57], "Si211": [3.45, 0.08, 0.19], "Si200": [-1.56, -2.79, 1.54], "O264": [3.41, 1.7, 0.21], "Si176": [-2.51, 0.31, -3.0], "C153": [0.76, 1.5, -3.65], "Si175": [-1.81, -2.2, -2.93], "C152": [1.63, -1.49, -3.52], "C160": [-1.3, -0.73, -3.92]}}, "change of HSE06's formation energy in a cell of twice the area, eV": -0.08, "higher_forms_without_the_electronic_search": {"r²SCAN": [{"eV_higher": 0.69, "net_spin_moment_mu_B": 1, "new_bonds_angstrom": {"Si176–Ba283": 3.21, "C181–Ba283": 2.61, "O224–Ba283": 2.7, "O229–Ba283": 3.22, "O244–Ba283": 2.8, "O247–Ba283": 2.59, "O277–Ba283": 2.66}, "broken_bonds_angstrom": {"Si176–C181": 3.2}}, {"eV_higher": 4.29, "net_spin_moment_mu_B": 1, "new_bonds_angstrom": {"Si174–Ba283": 2.98, "Si217–O241": 1.63, "O225–Ba283": 2.91, "O235–Ba283": 2.49, "O238–Ba283": 2.93, "O241–Ba283": 2.66, "O250–Ba283": 2.96, "O253–Ba283": 3.0}, "broken_bonds_angstrom": {"Si174–O241": 5.42, "Si217–O236": 3.68}}, {"eV_higher": 4.99, "net_spin_moment_mu_B": 1, "new_bonds_angstrom": {"Si174–Ba283": 2.9, "Si217–O241": 1.73, "O222–Ba283": 3.08, "O235–Ba283": 2.63, "O238–Ba283": 3.1, "O241–Ba283": 2.48, "O250–Ba283": 2.71, "O253–Ba283": 2.78, "O257–Ba283": 3.05}, "broken_bonds_angstrom": {"Si174–O241": 4.78}}]}}, {"charge": "0", "formation_energy_eV": {"HSE06": -1.24, "HISS": -1.37, "r²SCAN": -1.55}, "in_HSE06": {"net_spin_moment_mu_B": 0, "atoms": [{"atom": "Ba283", "bonds_angstrom": {"C181": 2.768, "O247": 2.805, "O244": 2.854, "O281": 2.865, "O190": 2.93, "Si178": 3.007, "O277": 3.145}, "iao_charge": 1.83}, {"atom": "Si178", "bonds_angstrom": {"C160": 1.892, "C153": 1.93, "C152": 1.931, "Ba283": 3.007}, "bond_angles_degrees": [105.3, 105.6, 108.7, 109.3, 112.8, 114.7], "iao_charge": 0.14, "iao_charge_in_the_clean_stack": 1.0}, {"atom": "C181", "bonds_angstrom": {"H182": 1.079, "Si175": 1.889, "Si176": 1.901, "Ba283": 2.768}, "bond_angles_degrees": [85.0, 92.2, 111.3, 119.6, 122.4, 129.0], "iao_charge": -1.18, "iao_charge_in_the_clean_stack": -0.78}], "new_bonds_angstrom": {"Si178–Ba283": 3.01, "C181–Ba283": 2.77, "O190–Ba283": 2.93, "O244–Ba283": 2.85, "O247–Ba283": 2.81, "O277–Ba283": 3.14, "O281–Ba283": 2.87}, "broken_bonds_angstrom": {"Si178–C181": 2.94}, "largest_move_of_a_host_atom_angstrom": {"within 5 Å": 1.42, "beyond": 0.3}, "localised_orbitals": [{"eV": 0.59, "spin": "both", "filling": 1.0, "share_on_the_near_atoms": 0.68, "largest_shares": {"C181": 0.42, "Si178": 0.09, "Ba283": 0.07, "C160": 0.07}}, {"eV": 2.06, "spin": "both", "filling": 1.0, "share_on_the_near_atoms": 0.7, "largest_shares": {"Si178": 0.38, "C181": 0.12, "Ba283": 0.12, "C153": 0.06}}], "included_correction_for_periodic_images_eV": -0.05, "near_atoms_angstrom": {"Ba283": [0.0, 0.0, 0.0], "C181": [-2.12, -0.91, -1.53], "O247": [-1.32, 1.39, 2.05], "O244": [-1.68, -1.24, 1.95], "O281": [2.46, -0.44, 1.41], "O190": [-0.16, -2.81, 0.82], "Si178": [0.33, -0.21, -2.98], "H182": [-2.71, -1.14, -0.65], "O277": [-0.54, 2.78, -1.37], "O226": [3.03, -0.61, -1.22], "H191": [0.12, -3.34, 0.06], "Si203": [-1.7, 0.05, 2.93], "H183": [2.23, 2.05, -1.58], "Si211": [3.43, 0.08, 0.19], "Si200": [-1.59, -2.82, 1.55], "O264": [3.38, 1.7, 0.2], "Si176": [-2.51, 0.28, -2.95], "Si175": [-1.81, -2.18, -2.89], "C153": [0.79, 1.53, -3.69], "C160": [-1.26, -0.71, -3.86], "C152": [1.67, -1.48, -3.56]}}, "change of HSE06's formation energy in a cell of twice the area, eV": -0.08, "higher_forms_without_the_electronic_search": {"r²SCAN": [{"eV_higher": 0.3, "net_spin_moment_mu_B": 0, "new_bonds_angstrom": {"Si176–Ba283": 3.12, "C181–Ba283": 2.6, "O224–Ba283": 2.86, "O244–Ba283": 2.8, "O247–Ba283": 2.6, "O277–Ba283": 2.65}, "broken_bonds_angstrom": {"Si176–C181": 3.17}}, {"eV_higher": 3.92, "net_spin_moment_mu_B": 0, "new_bonds_angstrom": {"Si146–Si174": 2.41, "Si174–Ba283": 2.98, "Si217–O241": 1.63, "O225–Ba283": 2.93, "O235–Ba283": 2.52, "O238–Ba283": 2.95, "O241–Ba283": 2.72, "O250–Ba283": 3.03, "O253–Ba283": 3.0}, "broken_bonds_angstrom": {"Si174–O241": 5.48, "Si217–O236": 3.64}}]}}], "charges_tried_and_not_held": {"HSE06": {"+4": "a hole lay in the stack's own filled states, wholly or in part", "−1": "an electron lay in the stack's own empty states, wholly or in part"}, "r²SCAN": {"+4": "a hole lay in the stack's own filled states, wholly or in part", "−1": "an electron lay in the stack's own empty states, wholly or in part"}}, "agreement_of_the_functionals": {"formation_energies_of_one_sign": "4 of 4"}, "run_times": ["r²SCAN relaxation in our DFT code (282 atoms): 48 s on 16 vCPUs (AMD EPYC).", "search of the defect's forms with the learned potential PET-MAD, 2 runs (283 atoms): 1,053 to 1,536 s each on 16 vCPUs (AMD EPYC).", "r²SCAN single point with a search for lower states in our DFT code (282 atoms): 100 s on 16 vCPUs (AMD EPYC).", "r²SCAN rough single points on the proposed forms in our DFT code, 4 runs (283 atoms): 110 to 120 s each on 16 vCPUs (AMD EPYC 9755, Intel Xeon 6975P-C).", "r²SCAN relaxation in our DFT code, 21 runs (282 to 283 atoms): 12 to 29 s each on one H100.", "relaxations with a learned potential, and not DFT, 8 runs (283 atoms): 10 to 23 s each on one shared H100.", "r²SCAN single point with a search for lower states in our DFT code, 7 runs (283 atoms): 11 to 18 s each on one H100.", "HSE06 relaxation in our DFT code (282 atoms): 221 s on 16 vCPUs (AMD EPYC).", "HSE06 single point with a search for lower states in our DFT code (282 atoms): 29 s on one H200.", "HSE06 relaxation in our DFT code, 10 runs (283 to 565 atoms): 15 to 82 s each on one H100.", "HSE06 single point with a search for lower states in our DFT code, 9 runs (283 atoms): 31 to 56 s each on one H100.", "HISS single point with a search for lower states in our DFT code, 4 runs (283 atoms): 47 to 51 s each on one H100.", "HISS single point with a search for lower states in our DFT code (282 atoms): 53 s on one H200.", "TASK single point with a search for lower states in our DFT code, 4 runs (283 atoms): 11 to 14 s each on one H100.", "TASK single point with a search for lower states in our DFT code (282 atoms): 84 s on 16 vCPUs (AMD EPYC).", "HSE06 relaxation in our DFT code (564 atoms): 32 s on one H200."]}